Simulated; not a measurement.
{"formula": "BaAgAuZn2", "space_group": "Imm2", "property": "optical response and colour of a metal", "method": {"name": "r²SCAN", "program": "dft", "known_error": "In our tests on 21 metals, its reflectance near 633 nm missed the measured one by 4 percentage points in the median, but by 19 to 28 in copper, TiN and AuAl₂, and in an earlier test by 38 in VN."}, "notes": ["The spectrum is that of independent particles, without local fields or spin–orbit coupling. The free electrons' damping isn't calculated, but taken as 0.1 eV. The transitions between bands are smeared by 0.1 eV, and their lifetimes, which would smooth peaks and dips, are left out.", "A reflectance is a flat surface's at normal incidence, and the colour is that of its mirror reflection in daylight. They and ε are means over polarisations. The film is free-standing and has that mean ε, and the sunlight is AM1.5G. The sphere is far smaller than the wavelength, and a value for a range is a mean over photon energy. The dip is the lowest clear local minimum from 390 to 750 nm, and its place is only rough.", "r²SCAN puts the filled d bands of Ag and Au too high, so any transitions from them begin too low, in a true metal by some tenths of an eV.", "The lowest plasmon is taken as the first energy at which ε₁ rises through zero with an ε₂ under 2, or under 5 if that zero is sharp. The strongest peak of energy loss can lie far higher."], "values": {"unscreened_plasma_energy_of_free_electrons_eV": 4.93, "least_unscreened_plasma_energy_over_polarisations_eV": 4.47, "polarisation_of_plasmon_and_onset": "along b", "lowest_plasmon_eV": 7.73, "interband_onset_eV": null, "reflectance_percent": {"450 nm": 64, "550 nm": 62, "633 nm": 71, "650 nm": 72}, "permittivity_at_633_nm": {"ε1": -13, "ε2": 12}, "dip_in_reflectance": {"wavelength_nm": 540, "reflectance_percent": 61}, "interband_ε2": {"0.5 eV": 73, "0.75 eV": 50, "1 eV": 41, "1.25 eV": 27, "1.5 eV": 21, "2 eV": 11, "3 eV": 6.5, "5 eV": 4.7}, "plasmonic_quality_−ε1/ε2_at_633_nm": 1.1, "colour_CIELAB": {"L*": 84, "a*": 3, "b*": 2, "C*": 4}, "sunlight_absorbed_by_an_opaque_piece_percent": 30, "daylight_through_a_10_nm_film_percent": 34, "width_of_hyperbolic_range_eV": 0.0, "absorption_of_a_small_sphere_in_water_um2_per_um3": {"400 to 700 nm": 26, "700 to 1350 nm": 4.3}, "mean_interband_ε2_from_800_to_2500_nm": 40}, "structure": {"cell": {"a": 4.479, "b": 4.623, "c": 11.095}, "sites": [["Ba", "2a", 0, 0, 0], ["Ag", "2b", 0, 0.5, 0.2477], ["Au", "2a", 0, 0, 0.3913], ["Zn", "2a", 0, 0, 0.6283], ["Zn", "2b", 0, 0.5, 0.7499]], "relaxed_in": "r²SCAN", "starting_structure": "a calculated one from the Alexandria database"}, "ground_state": {"method": "r²SCAN", "program": "dft", "energy_above_hull_meV_per_atom": 64, "magnetic_order": "none"}, "notes_on_the_results": {"notes": ["The free electrons' plasma energy is 4.93 eV (5.1 along a, 5.2 along b and 4.5 along c). The plasmon is given for light polarised along b, where the crystal conducts best. That polarisation's ε₁ first rises through zero at 3.94 eV, but with an ε₂ of 4.5 that is too damped to count as a plasmon. With such a loss a zero counts only if its width is under a fifth of its energy, and this one's width is 1.42 eV. The lowest zero that is sharp, or has little loss, is the plasmon at 7.73 eV. By axis, the lowest plasmons are: none under 8 eV along a, 7.73 eV (a zero at 3.94 eV is too damped) along b and 7.52 eV (a zero at 4.37 eV is too damped) along c.", "Up to 8 eV, the mean ε₂ of the transitions between bands has a local peak of 4.7 at 5.0 eV. For light polarised along b, the ε₂ of the transitions between bands is already over 1 at 0.3 eV, the lowest energy that is looked at, so no onset is given. A clear window, in which it stays under 1 just above the plasmon, is looked for only where the plasmon lies under 5 eV.", "At 633 nm, depending on the polarisation, it reflects 73% along a, 66% along b and 76% along c, a contrast of 10 points.", "Between 0.5 and 5 eV, a small sphere of it in water absorbs with its most prominent peak at 3.78 eV, where its cross-section for each volume is 104 μm² per μm³ and ε is −2.9 + 2.7i for the polarisation that absorbs most. The sphere's plasmon needs ε₁ near −3.5 and a small ε₂.", "From 4.38 eV to 4.91 eV, ε₁ is negative for one polarisation and positive for another, and that is the widest of several such stretches. But to count as hyperbolic it has to be larger in size than ε₂ in both, and no such range is 0.05 eV wide. Within that stretch it comes nearest at 4.64 eV, where ε is −0.40 + 3.9i along a, −1.2 + 4.3i along b and 0.59 + 4.6i along c."]}, "run_times": {"this_property": ["r²SCAN single point with independent-particle optics (5 atoms, 512 k-points, 76 bands, k·p interpolation between the k-points): 95 s on 4 vCPUs (AMD EPYC)."]}}